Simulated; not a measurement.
{"formula": "PdSnS4", "space_group": "P2/m", "property": "Mössbauer parameters", "of": {"nucleus": "119Sn"}, "method": {"name": "r²SCAN+rVV10", "program": "dft", "known_error": "In our tests its isomer shifts missed 27 measured ones by 0.12 mm/s on average, and its splittings were typically a quarter off, and too large for tin(II)."}, "notes": ["The parameters are for atoms at rest. Velocities are for the γ ray of 23.87 keV. The splitting has the sign of eQVzz, for the excited level's tabulated quadrupole moment Q of −132 mb (Stone, IAEA, INDC(NDS)-0833, 2021).", "The isomer shift is against CaSnO₃ or SnO₂, from the density at the nucleus by a straight line that is fitted to the measured shifts of 27 sites. How well it ranks similar crystals hasn't been tested.", "Spin–orbit coupling is left out, which can move the gradients at and beside Sn. In our tests it moved some heavy elements' by next to nothing, and Bi's in Bi₂Se₃ by over half."], "caution": "The crystal's structure or ground state is in some doubt; see the notes after the results.", "structure": {"cell": {"a": 6.178, "b": 3.593, "c": 6.079, "beta": 108.07}, "sites": [["Pd", "1a", 0, 0, 0], ["Sn", "1e", 0.5, 0.5, 0], ["S", "2m", 0.2414, 0, 0.7563], ["S", "2n", 0.2165, 0.5, 0.2279]], "relaxed_in": "r²SCAN+rVV10", "starting_structure": "a calculated one from the Alexandria database"}, "values": {"sites": {"Sn": {"isomer_shift_mm_per_s": 1.2, "quadrupole_splitting_mm_per_s": -0.36, "Vzz_1e21_V_per_m2": 4.03, "asymmetry": 0.63, "Vzz_axis": "at 46° to its shortest bond (to S)"}}}, "ground_state": {"method": "r²SCAN+rVV10", "program": "dft", "energy_above_hull_meV_per_atom": 54, "magnetic_order": "none"}, "notes_on_the_results": {"notes": ["By Löwdin's projections, Sn's valence shell holds 1.18 s and 1.99 p electrons, of which the p orbital along the axis of Vzz holds 0.64 electrons, and the two across it 0.68 each on average. These counts move charge from anions to cations, so they compare only between sites with like neighbours, and to about 0.03 electron. In our tests an imbalance of under 0.2 electron followed the gradient poorly. In a few test crystals an s electron was worth about +3.6 mm/s of shift, and a p electron −0.4.", "The remaining notes are on the crystal's structure and ground state.", "In r²SCAN+rVV10, a gap as narrow as this crystal's is often half the real one, or less."]}, "run_times": {"this_property": ["r²SCAN+rVV10 single point with electric field gradients (6 atoms, 300 k-points): 9 s on 4 vCPUs (AMD EPYC).", "r²SCAN+rVV10 single point (6 atoms, 300 k-points): 10 s on 4 vCPUs (AMD EPYC).", "Together these used 76 vCPU-seconds."]}}